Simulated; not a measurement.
{"formula": "Ta4MnCo", "space_group": "I422", "property": "magnetic ground state among collinear orders", "method": {"name": "r²SCAN", "program": "dft", "known_error": "On metals of V to Ni other than oxides and halides in our tests, it told rightly whether a magnet has a net moment or is an antiferromagnet in 82 of 96, made strong magnets' net moments 14% too large on average, and gave moments to 13 of 22 that have no magnetic order. Its competing phases and elements may have used any of our builds. Put on one zero, their energies agreed within 0.13 meV per atom in nine of ten, but about one magnetic run in fifty ended in another state."}, "notes": ["The moments are spins alone, and a site's is that within a sphere whose radius is about 0.4 of its atom's shortest bond.", "The values with spin–orbit coupling rest on a further run, with no atom moved and the spins started along c. All the others leave it out.", "Moments that are too large can reverse the polarisation's sign, as they do in iron.", "r²SCAN puts the magnetic metals Cr, Fe and Co too low in energy beside many of their compounds, so one that has been made can seem unstable, most of all where that element is among its competing phases.", "In our tests r²SCAN made most magnetic metals' net moments too large, a few by over half. A weak moment can be several times too large, and even a large one may not be real."], "caution": "Some of these results are doubtful; see the notes after them.", "structure": {"cell": {"a": 6.18, "c": 4.965}, "sites": [["Ta", "8j", 0.3392, 0.8392, 0.25], ["Mn", "2a", 0, 0, 0], ["Co", "2b", 0, 0, 0.5]], "relaxed_in": "r²SCAN", "starting_structure": "a calculated one from the Alexandria database"}, "values": {"magnetic_order": "ferromagnetic", "kind_of_order_is_decided_in_this_method": true, "net_moment_μB_per_formula_unit": 1.92, "magnetisation_T": 0.24, "site_moments_μB": {"Ta": -0.12, "Mn": 2.16, "Co": 0.55}, "spin_polarisation_at_fermi_level_percent": -22, "with_spin_orbit": {"sizes_of_spin_moments_μB": {"Mn": 2.17, "Co": 0.57}, "net_spin_moment_μB_per_formula_unit": 2.06}, "without_it_on_the_same_k_points": {"sizes_of_spin_moments_μB": {"Mn": 2.18, "Co": 0.58}, "net_spin_moment_μB_per_formula_unit": 2.04}, "list_of_orders": [{"order": "parallel spins", "energy_meV_per_magnetic_atom": 0}, {"order": "spins opposed in 3/4 of the Co–Mn pairs at 4.37 Å, none of the Mn–Mn pairs at 4.97 Å and half at 6.18 Å (0.7 μB on Co)", "energy_meV_per_magnetic_atom": 9.8}, {"order": "spins opposed in half of the Co–Mn pairs at 4.37 Å, none of the Mn–Mn pairs at 4.97 Å and all at 6.18 Å", "energy_meV_per_magnetic_atom": 9.9}]}, "ground_state": {"method": "r²SCAN", "program": "dft", "energy_above_hull_meV_per_atom": 81}, "notes_on_the_results": {"notes": ["By their coarse meshes of k-points, the list's energies can be several meV off.", "The polarisation is averaged over about 0.1 eV, and is negative since it favours the minority spin.", "This is the lowest state found from 16 collinear starts. The list's distances and energies, per Mn or Co atom, are from rougher runs with fewer k-points, on the structure relaxed from parallel spins. With the two compared states relaxed and with the full k-points, the best other state (spins opposed in half of the Co–Mn pairs at 4.37 Å, none of Mn–Mn at 4.97 Å and all at 6.18 Å) lies 8.4 meV per Mn or Co atom higher. The list leaves out further states, from +14.1 up."]}}